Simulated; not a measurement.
{"step": "CH2CHNCH2* → CH2CNCH2* + H*", "face": "NiSi₂(111)", "about": "Part of a network of reactions for the thermal atomic layer deposition of NiSi2 on itself. The slab was cut from the crystal at rev-vdW-DF2's lattice (a = 5.437 Å), and is 10.9 Å thick, with its lowest 50% of atoms held and Si outermost. In rev-vdW-DF2 it had the lowest surface energy of 18 endings of 9 low-index faces that aren't polar, each in its smallest cell, at chemical potentials midway between those of the film's equilibria with its two neighbouring solids. In rev-vdW-DF2's tests of this slab with Cl, CO and an adatom, a finer k-mesh than the energies' moved an energy of adsorption by up to 0.02 eV (2.5%), a wider cell (where the site was the same) by 0.009 eV (1.1%), and more held layers by 0.01 eV (1.2%), where the percentages are of those energies' mean size.", "method": "Plane-wave PAW DFT in our DFT code. rev-vdW-DF2 made the structures and vibrations, from starts that learned potentials proposed, and r²SCAN+rVV10, optB88-vdW and RPBE are single points on those structures. optB88-vdW is close kin to rev-vdW-DF2, so their agreement shows little, and RPBE has no dispersion, so it binds large fragments too weakly. A star marks what is adsorbed. Each fragment is alone in its cell on a clean face, where a film that grows is crowded and rough. Energies are electronic, with no zero-point energy unless they say so. The slab is Ni36Si72, with its lowest 54 atoms held, in a cell of 1.15 nm² by 27.5 Å, with a dipole correction. Its k-mesh is 2×2 shifted for structures and 3×3 shifted for energies, which are extrapolated from a Gaussian smearing of 0.2 eV. Each energy had a search for lower electronic states. rev-vdW-DF2's also tested for a magnet, and the other methods have spin only where it found one. Wavenumbers are with the slab held still, so by the reduced mass the stretch of a bond to one of its atoms is too low, by up to about half where that atom is much the lighter. Reactants and products are each at their lowest found, and apart, from runs that aren't among those timed here. Free molecules and solids were relaxed in rev-vdW-DF2 too, in cells and meshes of their own, and each method has one cutoff for them and the slab. Atoms count as bonded within 1.22 times the sum of their covalent radii plus 0.1 Å, and hollows of different stacking aren't told apart.", "search": "The learned potential PET-MAD began 18 scans and 40 guesses with the bonds half made, and refined the lowest, which it also tried at 24 other places. Another learned potential climbed from 32 copies of the lowest tops. DFT tried 4 of the lowest paths, and a lower one may exist. Moves between sites and conformers are taken to be faster than the step. One calculator jumped between all these structures, which is the likely cause of any warning on its trajectory's energy.", "known_errors": ["Against 15 barriers of small molecules on Ru, Rh, Ir and NiAl, derived from measurements (three are those of functionals that match molecular beams, one of them RPBE), the mean absolute error was 0.41 eV (46% of the mean size) in rev-vdW-DF2, 0.50 (55%) in r²SCAN+rVV10, 0.35 (39%) in optB88-vdW and 0.16 (18%) in RPBE. On average rev-vdW-DF2 put the 7 from the gas 0.56 eV (77%) too low, the 5 splittings on the surface 0.29 eV (31%) too low and the 3 recombinations 0.28 eV (22%) too high. In rev-vdW-DF2, 29 differences between them of over 0.2 eV (0.87 on average) were 58% off, and 86% had the right sign. So rev-vdW-DF2 missed our pass mark (0.2 eV and 25%, with differences under 50% off and 85% right in sign). RPBE met it. Trends between faces are barely tested. No measured case had a halogen, a precursor or a large ligand, or was on Mo or a silicide.", "A random 162 steps were searched again on PET-MAD alone, about three times as hard and from another seed. In rev-vdW-DF2 its top was over 0.1 eV lower (about 14% of a typical barrier) in 24, and that much higher in 11. Only 10 of the lower ones were converged saddles that lead to the products, and those were at most 0.5 eV lower.", "As a test of the program alone, VASP made r²SCAN+rVV10 single points on the same structures for 1099 steps of smaller fragments without spin. Its barriers differed from our DFT code's by a mean 0.004 eV (0.6% of their mean size), and by at most 0.03."], "outcome": "The top is a saddle that was converged on DFT's forces, with a negative curvature along its mode. DFT relaxations from its two sides gave the structures before and after it. Those could stop at 0.05 eV/Å, so either may be a shelf and no true minimum.", "top_above_the_reactants_eV": {"rev-vdW-DF2": 1.39, "r²SCAN+rVV10": 1.43, "optB88-vdW": 1.41, "RPBE": 1.41, "range": "0.04 eV, 3% of their mean size (0.04 eV without RPBE)"}, "top_above_the_free_molecule_eV": {"rev-vdW-DF2": -0.55, "r²SCAN+rVV10": -0.83, "optB88-vdW": -0.56, "RPBE": 0.38, "range": "1.21 eV, 209% of their mean size (0.28 eV without RPBE)", "signs": "differ, but only by RPBE's"}, "reaction_energy_eV": {"rev-vdW-DF2": 0.62, "r²SCAN+rVV10": 0.57, "optB88-vdW": 0.66, "RPBE": 0.66, "range": "0.09 eV, 14% of their mean size (0.09 eV without RPBE)", "signs": "agree"}, "rates": {"about": "By transition-state theory, at kT/h over the highest in free energy of the top and the two sides, with no tunnelling, diffusion or count of equivalent paths. Where two fragments meet, a constant is per site, and is to be multiplied by both coverages. The adsorbate's atoms vibrate harmonically on a rigid slab, with imaginary modes and those under 50 cm⁻¹ raised to that, which understates the entropy of what is loosely bound.", "°C": [200, 300, 400], "forward": {"rev-vdW-DF2_zero_point_change_to_the_top_eV": -0.18, "rev-vdW-DF2_prefactor_over_the_top_at_300_°C_per_s": "1.2e+13", "log10_rate_constant_per_s": {"rev-vdW-DF2": [0.1, 2.5, 4.1], "r²SCAN+rVV10": [-0.4, 2.1, 3.8], "optB88-vdW": [-0.1, 2.3, 4.0], "RPBE": [-0.1, 2.2, 3.9], "range": [0.5, 0.4, 0.3], "range_without_RPBE": [0.5, 0.4, 0.3]}}, "backward": {"rev-vdW-DF2_zero_point_change_to_the_top_eV": -0.06, "rev-vdW-DF2_prefactor_over_the_top_at_300_°C_per_s": "1.3e+13", "log10_rate_constant_per_s": {"rev-vdW-DF2": [5.5, 6.9, 7.8], "r²SCAN+rVV10": [4.5, 6.0, 7.1], "optB88-vdW": [5.7, 7.1, 8.0], "RPBE": [5.7, 7.0, 8.0], "range": [1.2, 1.1, 0.9], "range_without_RPBE": [1.2, 1.1, 0.9]}}, "from_the_gas": {"about": "Of an ideal gas that is trapped at every collision, and then either leaves or takes this step, on 15 sites a nm².", "collisions_per_site_and_s_at_10_Pa": [11000.0, 9900.0, 9100.0], "log10_chance_per_collision": {"rev-vdW-DF2": [0.0, -0.2, -0.5], "r²SCAN+rVV10": [0.0, 0.0, 0.0], "optB88-vdW": [0.0, -0.1, -0.5], "RPBE": [-8.5, -7.8, -7.4], "range": [8.5, 7.8, 7.4], "range_without_RPBE": [0.0, 0.2, 0.5]}}}, "in_rev-vdW-DF2": {"apart": {"CH2CHNCH2*": "C to 1 Si (×2)", "CH2CNCH2*": "C to 1 Si (×2); C to 1 Ni", "H*": "H to 1 Si"}, "along_the_path": {"before": {"eV_against_the_top_on_the_structures_mesh": -1.32, "parting_C4–H5_Å": 1.11, "bonded": "C to 1 Si (×2)"}, "top": {"eV_against_the_top_on_the_structures_mesh": 0.0, "parting_C4–H5_Å": 1.77, "bonded": "C to 1 Si (×2); H to 1 Si"}, "after": {"eV_against_the_top_on_the_structures_mesh": -0.5, "parting_C4–H5_Å": 3.27, "bonded": "C to 1 Si (×2); H to 1 Si"}}, "at_the_top": {"bonds_to_the_slab_Å": {"C1–Si(s)": [2.0], "H5–Si(s)": [1.63], "C7–Si(s)": [1.97]}, "own_bonds_Å": {"C1–H2": 1.1, "C1–H3": 1.1, "C1–C4": 1.44, "C4–N6": 1.2, "N6–C7": 1.41, "C7–H8": 1.1, "C7–H9": 1.1}, "bader_charge_e": -1.25, "bader_charges_e": {"C1": -0.45, "H2": 0.07, "H3": 0.07, "C4": 0.81, "H5": -0.46, "N6": -1.29, "C7": -0.14, "H8": 0.06, "H9": 0.06}, "work_function_eV": {"clean": 4.74, "with_it": 4.09}, "largest_move_of_a_slab_atom_Å": 0.16, "wavenumbers_cm-1": "679i 114 135 143 208 261 374 438 505 560 686 700 763 806 988 1033 1091 1126 1170 1334 1366 1398 2006 2930 2954 2982 3033", "structure_Å": "C1 0.00 0.00 1.94; H2 -0.39 1.01 2.11; H3 0.90 -0.20 2.55; C4 -0.96 -1.06 2.14; H5 -2.47 -0.39 1.51; N6 -1.02 -2.24 2.34; C7 -1.52 -3.50 1.95; H8 -0.91 -4.30 2.39; H9 -2.57 -3.64 2.26; Si(s) 0.50 -0.14 0.01; Si(s) -3.19 -0.20 0.06; Si(s) -1.40 -3.55 -0.01"}}, "notes": ["No barrier was sought between the gas and its adsorbed state."], "run_times": ["a search for a fragment's poses with the learned potential PET-MAD (117 atoms): 762 s on 16 vCPUs (AMD EPYC).", "a search for a step's saddles with the learned potential PET-MAD (117 atoms): 869 s on 16 vCPUs (Intel Xeon).", "rev-vdW-DF2 search for a saddle and its ends in our DFT code, with the learned potential PET-MAD choosing the steps, 2 runs (117 atoms): 777 to 936 s each on 16 vCPUs (AMD EPYC).", "rev-vdW-DF2 relaxation of a slab in our DFT code (108 atoms): 33 s on 16 vCPUs (AMD EPYC).", "rev-vdW-DF2 single point on a slab in our DFT code, with a search for lower electronic states, 3 runs (108 to 117 atoms): 26 to 362 s each on 16 vCPUs (AMD EPYC).", "r²SCAN+rVV10 single point on a slab in our DFT code, with a search for lower electronic states, 2 runs (108 to 117 atoms): 128 to 290 s each on 16 vCPUs (AMD EPYC, Intel Xeon).", "optB88-vdW single point on a slab in our DFT code, with a search for lower electronic states, 2 runs (108 to 117 atoms): 47 to 88 s each on 16 vCPUs (AMD EPYC, Intel Xeon).", "RPBE single point on a slab in our DFT code, with a search for lower electronic states, 2 runs (108 to 117 atoms): 45 to 92 s each on 16 vCPUs (AMD EPYC, Intel Xeon).", "searches for saddles and their ends with a learned potential, and not DFT (117 atoms): 15 s on one shared H100.", "rev-vdW-DF2 force constants of an adsorbate by finite differences in our DFT code, 2 runs (117 atoms): 390 to 1,993 s each on 16 vCPUs (AMD EPYC)."]}